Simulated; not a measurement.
{"formula": "BaPbMgTe3", "space_group": "P2_1/m", "property": "electric field gradients and quadrupole couplings", "method": {"name": "r²SCAN+rVV10", "program": "dft", "known_error": "In our tests on 74 crystals, 83 quadrupole couplings of various elements lay typically 10% from the measured ones, and within 25% four times in five, though small ones can be far off."}, "notes": ["The gradients are for atoms at rest. Vzz is the tensor's principal value of largest size. A coupling is the size of eQVzz/h, for the isotope's tabulated quadrupole moment Q (Stone, IAEA, INDC(NDS)-0833, 2021). A site's number counts its element's sites in the structure's order.", "Spin–orbit coupling is left out, which can move the gradients at and beside Pb and Te. In our tests it moved some heavy elements' by next to nothing, and Bi's in Bi₂Se₃ by over half.", "We haven't compared a gradient at Pb with measurement, so the known error doesn't cover it.", "The remaining notes are on the crystal's structure and ground state.", "The gap in r²SCAN+rVV10 is typically 20 to 30% too narrow, by our tests.", "With spin–orbit coupling a gap in r²SCAN+rVV10 is usually too narrow, so it needn't be nearer the real one than the gap without."], "values": {"sites": {"Ba": {"Vzz_1e21_V_per_m2": 4.02, "asymmetry": 0.24, "isotope": "137Ba", "quadrupole_coupling_size_MHz": 22.9, "highest_NQR_line_MHz": 11.6}, "Pb": {"Vzz_1e21_V_per_m2": -10.6, "asymmetry": 0.27}, "Mg": {"Vzz_1e21_V_per_m2": -0.66, "asymmetry": 0.68, "Vzz_axis": "towards a neighbouring Te", "isotope": "25Mg", "quadrupole_coupling_size_MHz": 3.18, "highest_NQR_line_MHz": 0.886}, "Te1": {"Vzz_1e21_V_per_m2": 4.21, "asymmetry": 0.63}, "Te2": {"Vzz_1e21_V_per_m2": 9.83, "asymmetry": 0.04}, "Te3": {"Vzz_1e21_V_per_m2": 6.86, "asymmetry": 0.6}}}, "structure": {"cell": {"a": 9.62, "b": 4.618, "c": 10.349, "beta": 103.35}, "sites": [["Ba", "2e", 0.1875, 0.25, 0.2208], ["Pb", "2e", 0.6568, 0.25, 0.1278], ["Mg", "2e", 0.0963, 0.25, 0.6075], ["Te", "2e", 0.0985, 0.25, 0.8724], ["Te", "2e", 0.5598, 0.25, 0.824], ["Te", "2e", 0.7947, 0.25, 0.4921]], "relaxed_in": "r²SCAN+rVV10", "starting_structure": "a calculated one from the Alexandria database"}, "ground_state": {"method": "r²SCAN+rVV10", "program": "dft", "energy_above_hull_meV_per_atom": 52, "magnetic_order": "none"}, "run_times": {"this_property": ["r²SCAN+rVV10 single point with electric field gradients (12 atoms, 80 k-points): 8 s on 16 vCPUs (AMD EPYC)."]}}